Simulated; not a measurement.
{"formula": "PdF3", "space_group": "R-3c", "property": "shifts of the vibrations at Γ with pressure", "method": {"name": "harmonic modes at Γ, from force constants by displacements in r²SCAN, in cells with 2% less and more volume, with the shape and atoms relaxed, in the same magnetic order", "program": "The DFT code, with our own scripts for the modes and their slopes", "known_error": "In our only test on a metal, Sb, the slope was nearly twice the measured one, while in 14 insulators without moments, half of 62 measured slopes, all under 10 cm⁻¹ per GPa, were met within 0.4."}, "notes": ["A Grüneisen parameter is −d ln ν/d ln V, and a slope is that times the frequency over the bulk modulus, both at zero pressure and 0 K.", "A line whose frequency is imaginary or zero is given no shift.", "In our tests, two codes' Grüneisen parameters differed by up to 0.15 for lines above 170 cm⁻¹, and mostly by up to 0.4 for those from 90 to 150, and none under 90 was compared. For a line near 90 cm⁻¹ that pressure softens fast, they were −5.9 and −4.4.", "A negative frequency is an imaginary one.", "The k-points can move a metal's low modes far: in our tests a denser mesh raised one by half in one metal, and made a large imaginary one real in another.", "The remaining notes are on the crystal's structure and ground state.", "A real form can lie above another if it is made at high pressure or temperature. DFT can also misrank two forms, as r²SCAN puts rutile above anatase, and hcp Co above bcc.", "Without a U, r²SCAN can turn an insulating oxide or halide with moments into a metal.", "r²SCAN can give a metal moments that are too large, or that the real one lacks, and can choose the wrong order."], "caution": "Some of these results are doubtful; see the notes after them.", "values": {"highest_mode_slope_cm-1_per_GPa": null, "highest_mode_gruneisen_parameter": null, "least_gruneisen_parameter_of_modes_from_50_cm-1": null, "modes": [{"frequency_cm-1": -531, "symmetry": "A2g", "allowed_in": "neither Raman nor infrared", "gruneisen_parameter": null, "slope_cm-1_per_GPa": null, "kinetic_energy_and_motion": "F 100%; stretches Pd–F"}, {"frequency_cm-1": -197, "symmetry": "Eg", "allowed_in": "Raman", "gruneisen_parameter": null, "slope_cm-1_per_GPa": null, "kinetic_energy_and_motion": "F 100%; stretches Pd–F"}, {"frequency_cm-1": 136, "symmetry": "Eg", "allowed_in": "Raman", "gruneisen_parameter": null, "slope_cm-1_per_GPa": null, "kinetic_energy_and_motion": "F 100%"}, {"frequency_cm-1": 193, "symmetry": "Eu", "allowed_in": "infrared", "gruneisen_parameter": null, "slope_cm-1_per_GPa": null, "kinetic_energy_and_motion": "F 92%"}, {"frequency_cm-1": 194, "symmetry": "A1u", "allowed_in": "neither Raman nor infrared", "gruneisen_parameter": null, "slope_cm-1_per_GPa": null, "kinetic_energy_and_motion": "F 57%, Pd 43%"}, {"frequency_cm-1": 201, "symmetry": "Eu", "allowed_in": "infrared", "gruneisen_parameter": null, "slope_cm-1_per_GPa": null, "kinetic_energy_and_motion": "Pd 64%, F 36%"}, {"frequency_cm-1": 218, "symmetry": "A2g", "allowed_in": "neither Raman nor infrared", "gruneisen_parameter": null, "slope_cm-1_per_GPa": null, "kinetic_energy_and_motion": "F 100%"}, {"frequency_cm-1": 221, "symmetry": "A2u", "allowed_in": "infrared", "gruneisen_parameter": null, "slope_cm-1_per_GPa": null, "kinetic_energy_and_motion": "F 82%, Pd 18%"}, {"frequency_cm-1": 266, "symmetry": "A1g", "allowed_in": "Raman", "gruneisen_parameter": null, "slope_cm-1_per_GPa": null, "kinetic_energy_and_motion": "F 100%"}, {"frequency_cm-1": 282, "symmetry": "Eg", "allowed_in": "Raman", "gruneisen_parameter": null, "slope_cm-1_per_GPa": null, "kinetic_energy_and_motion": "F 100%"}, {"frequency_cm-1": 346, "symmetry": "A1u", "allowed_in": "neither Raman nor infrared", "gruneisen_parameter": null, "slope_cm-1_per_GPa": null, "kinetic_energy_and_motion": "Pd 57%, F 43%"}, {"frequency_cm-1": 346, "symmetry": "Eu", "allowed_in": "infrared", "gruneisen_parameter": null, "slope_cm-1_per_GPa": null, "kinetic_energy_and_motion": "F 53%, Pd 47%"}, {"frequency_cm-1": 518, "symmetry": "Eu", "allowed_in": "infrared", "gruneisen_parameter": null, "slope_cm-1_per_GPa": null, "kinetic_energy_and_motion": "F 84%, Pd 16%; stretches Pd–F"}, {"frequency_cm-1": 519, "symmetry": "A2u", "allowed_in": "infrared", "gruneisen_parameter": null, "slope_cm-1_per_GPa": null, "kinetic_energy_and_motion": "F 83%, Pd 17%; stretches Pd–F"}], "bulk_modulus_GPa": 36, "percent_change_of_axes_for_1_percent_of_volume": {"a": 0.54, "c": -0.08}}, "structure": {"cell": {"a": 5.033, "c": 14.111}, "sites": [["Pd", "6b", 0, 0, 0], ["F", "18e", 0.3509, 0, 0.25]], "relaxed_in": "r²SCAN", "starting_structure": "a calculated one from the Materials Project"}, "ground_state": {"method": "r²SCAN", "program": "dft", "energy_above_hull_meV_per_atom": 20, "magnetic_order": "ferromagnetic"}, "notes_on_the_results": {"notes": ["In frozen waves, with the same functional and other k-points, the mode nearest to the one at 531i cm⁻¹ lies at 493i, so that frequency is doubtful.", "In frozen waves, with the same functional and other k-points, the mode nearest to the one at 197i cm⁻¹ lies at 111i, so that frequency is doubtful.", "If it's really a metal, free electrons largely hide the infrared lines.", "An imaginary frequency means that in r²SCAN the crystal would distort along that vibration. Moving the atoms along the vibration at 531i cm⁻¹ would lower the space group to R-3.", "No shift counts as a value, since the structure is unstable as calculated.", "Its harmonic spectrum, by frozen waves, has a mode of 493i cm⁻¹ at Γ, so the crystal may distort at 0 K, and all of this is for the undistorted structure. r²SCAN can invent an imaginary mode in a magnetic metal: in our test it gave a stable ferromagnet (hcp Co) a large one, in two programs.", "The remaining notes are on the crystal's structure and ground state.", "The crystal lies 20 meV per atom above another structure of this formula, one from our own calculations in space group R-3.", "The gap depends on the magnetic order: on the k-points of the final runs in r²SCAN, an order with opposed spins at +9.2 meV per Pd has a gap of about 0.5 eV, where the given order has none.", "The Pd ions lie on a symmetry axis and, by a rough count from the net moment, may have their d level partly filled, and no run started from a Jahn–Teller distortion that alternates from ion to ion. So r²SCAN could have missed a gap that needs such a distortion, or an order of the orbitals or charges."]}, "run_times": {"this_property": ["r²SCAN relaxation in a fixed cell, 5 runs (8 atoms, 1,024 k-points, spin-polarised): from 11 s (1 step) to 19 s (3 steps) on 16 vCPUs (AMD EPYC), summing to 72 s.", "r²SCAN finite-difference Γ-point phonons with their ground state, 3 runs (8 atoms, 1,024 k-points, spin-polarised): 3.8 to 4.8 min each on 16 vCPUs (AMD EPYC), summing to 13 min.", "Together these used 3.7 vCPU-hours."]}}